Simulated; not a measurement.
{"formula": "Ti2MnCo", "space_group": "Fm-3m", "property": "orbital make-up of the electronic states", "method": {"name": "r²SCAN, with Löwdin's projections of the states", "program": "our DFT code", "known_error": "In our tests on 61 crystals, our DFT code and VASP agreed within 0.05 eV on a centre and 1 point on a share nine times in ten, but another choice of orbitals often changes a share by 10 to 60% of itself, and typically moves a centre by 0.1 eV, or by 0.3 for an early metal's d and 0.7 for a metal's p."}, "notes": ["Our DFT code projects the states on free atoms' orbitals, made orthogonal by Löwdin's method, and our own script averages over energy, so counts and shares are approximate.", "A shell's centre is the mean energy of the middle 80% of its filled states, over all its element's atoms, and its marks are the means around their 10% and 90% points. Its count includes its share of the bonds, so a formally empty shell has one too.", "Energies are from the Fermi level, and states are counted down to −12 eV, or −17 for Ti 3d. A shell may have gaps between its marks, so its centre is a mean and needn't be a level. Weight in a distant band can pull a mark far out, and the centre too.", "Densities of states are of both spins, and are converged to about 5%, except beside narrow peaks and in dips. Those at the Fermi level are averaged over about 0.1 eV, so beside a steep edge they take in its tail.", "The rest of the states lies in shells that aren't named, such as most elements' outer s, or in no orbital, as between the atoms. Most metals' empty p shells aren't projected on, so their neighbours' counts and shares take in part of that weight.", "The remaining notes are on the crystal's structure and ground state.", "r²SCAN puts the magnetic metals Cr, Fe and Co too low in energy beside many of their compounds, so one that has been made can seem unstable, most of all where that element is among its competing phases.", "r²SCAN can give a metal moments that are too large, or that the real one lacks, and can choose the wrong order."], "values": {"filled_shells": {"Ti 3d": {"electrons_per_atom": 2.9, "centre_eV": -2.16, "lower_mark_eV": -3.8, "upper_mark_eV": -0.9}, "Mn 3d": {"electrons_per_atom": 6.1, "centre_eV": -1.46, "lower_mark_eV": -3.1, "upper_mark_eV": -0.7}, "Co 3d": {"electrons_per_atom": 7.8, "centre_eV": -2.41, "lower_mark_eV": -3.5, "upper_mark_eV": -1.1}}, "states_at_the_fermi_level_per_eV_per_atom": 0.28, "mean_states_per_eV_per_atom_in_ranges_from_the_fermi_level": {"−1.5 to 0 eV": 1.38, "−0.3 to 0 eV": 0.23, "0 to 0.3 eV": 0.5, "0 to 1.5 eV": 0.93}, "shares_at_the_fermi_level_percent": {"Ti 3d": 39, "Mn 3d": 20, "Co 3d": 19, "the rest": 22}, "states_at_the_fermi_level_per_eV_per_atom_of_its_element": {"Ti 3d": 0.22, "Mn 3d": 0.22, "Co 3d": 0.21}}, "structure": {"cell": {"a": 5.908}, "sites": [["Ti", "8c", 0.25, 0.25, 0.25], ["Mn", "4a", 0, 0, 0], ["Co", "4b", 0.5, 0.5, 0.5]], "relaxed_in": "r²SCAN", "starting_structure": "a calculated one from the Open Quantum Materials Database"}, "ground_state": {"method": "r²SCAN", "program": "our DFT code", "energy_above_hull_meV_per_atom": 19, "magnetic_order": "antiferromagnetic"}, "notes_on_the_results": {"notes": ["Within 1.5 eV of the Fermi level the density of states, per eV and atom and averaged over about 0.1 eV, is highest (2.60) at −1.15 eV. It stays above half of that from −1.58 to −0.68 eV, which reaches beyond those 1.5 eV. Within 1.5 eV of the Fermi level it is lowest (0.22) at −0.10 eV.", "The remaining notes are on the crystal's structure and ground state.", "The crystal lies 19 meV per atom above another structure of this formula, one from OQMD in space group P4/mmm."]}, "run_times": {"this_property": ["Our DFT code, r²SCAN single point with density of states (8 atoms, 486 k-points, 2,816-point k-mesh for the density of states, spin-polarised): 38 s on 16 vCPUs (AMD EPYC)."]}}